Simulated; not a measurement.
{"formula": "FeF2", "space_group": "P4_2/mnm", "property": "the elastic constants, and the bulk, shear and Young's moduli, in HSE06+D3", "method": {"name": "small strains in HSE06, starting from the crystal as relaxed in HSE06+D3", "program": "dft", "run_in": "HSE06+D3", "as_run": ["The DFT code strained the relaxed crystal in HSE06+D3. Its stresses aren't corrected for its coarse k-mesh, since r²SCAN may not hold this insulator's state."], "in_general": "The crystal is relaxed in HSE06, with D3 dispersion if its ground state is in HSE06+D3 or has layers, chains or molecules, and strained slightly along each independent direction, in its magnetic order. Each cell's atoms are relaxed on a coarse k-mesh, and r²SCAN's change of stress on a fine one corrects for that, except in magnetic, correlated or nearly gapless insulators. The moduli are Hill's means at 0 K. The DFT code relaxes the crystal and each strained cell's atoms, and gives the stresses. Our own scripts combine them and fit the constants."}, "notes": ["The DFT code strained the relaxed crystal in HSE06+D3. Its stresses aren't corrected for its coarse k-mesh, since r²SCAN may not hold this insulator's state."], "caution": "Some of these results are doubtful; see the notes after them.", "structure": {"cell": {"a": 4.683, "c": 3.3}, "sites": [["Fe", "2a", 0, 0, 0], ["F", "4f", 0.3, 0.3, 0]], "relaxed_in": "HSE06+D3", "starting_structure": "a measured one from the Crystallography Open Database"}, "values": {"bulk_modulus_in_HSE06+D3_in_GPa": 109, "shear_modulus_in_HSE06+D3_in_GPa": 35, "Young's_modulus_in_HSE06+D3_in_GPa": 96}, "notes_on_the_results": {"notes": ["Elastic constants in GPa (atoms relaxed under strains of about 1%, x along a and y in the plane of a and b): C₁₁ = 126, C₁₂ = 98.2, C₁₃ = 91.1, C₃₃ = 177, C₄₄ = 35.3, C₆₆ = 84.1.", "A polycrystal, by Hill's mean: bulk modulus 109 GPa, shear modulus 35.3 GPa, Young's modulus 95.6 GPa, Poisson's ratio 0.35. The crystal is so anisotropic that the mean is only a rough guide, since Reuss's and Voigt's bounds put the shear modulus between 29.7 and 40.9 GPa."], "on_the_method": {"caveats": ["D3's coefficients change steeply with this crystal's size, which may have given it a false cell, energy, modulus or magnetic order."]}}, "run_times": {"this_calculation": ["HSE06+D3 relaxation in a fixed cell for the elastic constants, 5 runs (6 atoms, 64 k-points, spin-polarised): from 25 s (1 step) to 2.8 min (5 steps) on 16 vCPUs, summing to 7.2 min."]}}